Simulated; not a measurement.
{"formula": "ZrNi", "space_group": "Cmcm", "property": "sound speeds, the Debye temperature, and rough estimates of the thermal conductivity", "method": {"name": "Christoffel's equation for sound, starting from the crystal as relaxed in revTPSS", "program": "VASP 6.6.1", "run_in": "revTPSS", "by_quantity": ["Debye temperature, longitudinal speed of sound, transverse speed of sound: revTPSS, from the elastic constants"], "in_general": "The elastic constants, from strained cells in the ground state's own method, give the speeds and the Debye temperature. Cahill's model gives the conductivity of a glass, and Slack's formula a rough one for the crystal, with no scattering calculated and the anharmonicity guessed from Poisson's ratio. In our test on 51 measured crystals, with r²SCAN's elastic constants, Slack's was typically off by a factor of 2.6, either way. The ground state's own program gives the stresses. Our own scripts fit the elastic constants to them, and apply the published formulas."}, "structure": {"cell": {"a": 3.263, "b": 9.9, "c": 4.027}, "sites": [["Zr", "4c", 0, 0.1393, 0.25], ["Ni", "4c", 0, 0.4181, 0.25]], "relaxed_in": "revTPSS", "starting_structure": "a measured one from the Crystallography Open Database"}, "values": {"longitudinal_sound_speed_of_a_polycrystal_in_km/s": 5.19, "shear_sound_speed_of_a_polycrystal_in_km/s": 2.29, "Debye_mean_of_the_sound_speeds_in_km/s": 2.52, "highest_sound_speed_in_any_direction_in_km/s": 5.85, "lowest_sound_speed_in_any_direction_in_km/s": 1.11, "acoustic_impedance_of_a_polycrystal_in_MRayl": 39.7, "Debye_temperature_from_the_elastic_constants_in_K": 296, "least_lattice_thermal_conductivity_at_300_K_by_Cahill's_model_in_W/(m_K)": 0.77, "lattice_thermal_conductivity_at_300_K_by_Slack's_formula_in_W/(m_K)": null}, "notes_on_the_results": {"notes": ["Sound, from the elastic constants by VASP's revTPSS: in a polycrystal 5.19 km/s lengthwise and 2.29 in shear, from a bulk modulus of 153 GPa, a shear modulus of 40.0 GPa and a density of 7.65 g/cm³. Its acoustic impedance is 39.7 MRayl.", "The three waves' speeds in km/s are 5.04, 3.13 and 1.11 along a; 5.34, 3.42 and 1.11 along b; 5.36, 3.42 and 3.13 along c. Over all directions they range from 1.11 to 5.85.", "Debye temperature: 296 K, from a mean speed of 2.52 km/s, which is over the single crystal's directions and weights the slowest waves most.", "Cahill's model gives 0.77 W/(m K) at 300 K for the conductivity that its lattice would have as a glass, which is roughly the least that it could have.", "In revTPSS it is a metal, whose electrons carry and scatter heat, so Slack's estimate is left out."]}, "run_times": {"this_calculation": ["The learned potential PET-OMat, finite-difference Hessian to precondition DFT's relaxation, 6 runs (4 atoms): 14 to 15 s each on 4 vCPUs (Intel Xeon), summing to 85 s.", "VASP, revTPSS relaxation in a fixed cell for the elastic constants, 6 runs (4 atoms, 9,522 k-points): from 33 min (2 steps) to 78 min (3 steps) on 32 vCPUs, summing to 5.9 h.", "Together these used 188 vCPU-hours."]}}